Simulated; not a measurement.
{"formula": "Nb6RhAl", "space_group": "Pm-3", "property": "relaxed structure and formation energy", "method": {"name": "r²SCAN", "program": "dft", "known_error": "On alloys and other crystals with few anions or none in our tests, it missed measured formation enthalpies by 0.05 eV per atom and volumes by 1.5% on average. Its competing phases and elements may have used any of our builds. Put on one zero, their energies agreed within 0.13 meV per atom in nine of ten, but about one magnetic run in fifty ended in another state."}, "notes": ["A learned potential took the relaxation's first steps, and DFT finished it. No distortion of lower symmetry was looked for, except any that an order of spins or orbitals brings, so the crystal may be unstable against one.", "The hull is built from a list of measured and predicted phases of these elements, in the same method. Most of those were relaxed by a learned potential and then loosely by DFT, which in a few left the potential's cell as it was.", "In our tests the cohesive energies of 22 transition metals missed by 0.4 eV per atom on average, and a compound carries its elements' errors in proportion.", "The states at the Fermi level are averaged over about 0.1 eV.", "The formation energy is relative to bcc Nb, fcc Rh and fcc Al.", "Our list of phases has no other structure of this formula, so none was compared."], "values": {"formation_energy_eV_per_atom": -0.289, "energy_above_hull_meV_per_atom": 12, "cohesive_energy_eV_per_atom": 6.24, "band_gap_eV": 0.0, "states_at_fermi_level_per_eV_per_atom": 0.95, "unenhanced_sommerfeld_coefficient_mJ_per_K2_per_mol_of_atoms": 2.24, "density_g_per_cm3": 8.3, "volume_Å3_per_atom": 17.19, "magnetic_order": "none", "dimensions_of_bonding": 3, "is_polar": false, "nearest_neighbours_Å": {"Nb–Nb": 2.55, "Nb–Rh": 2.88, "Nb–Al": 2.89}, "neighbours": {"Nb": "10 Nb (1 at 2.55, 1 at 2.61 and 8 at 3.16 Å), 2 Rh at 2.88 Å and 2 Al at 2.89 Å", "Rh": "12 Nb at 2.88 Å [icosahedron]", "Al": "12 Nb at 2.89 Å [icosahedron]"}, "lowest_mixture_of_other_formulas": [{"formula": "Nb8Rh", "space_group": "I4/mmm", "share_of_atoms": 0.675, "formation_energy_eV_per_atom": -0.157, "structure_is_from": "OQMD"}, {"formula": "Nb2Al", "space_group": "P4_2/mnm", "share_of_atoms": 0.225, "formation_energy_eV_per_atom": -0.349, "structure_is_from": "the Materials Project"}, {"formula": "RhAl", "space_group": "Pm-3m", "share_of_atoms": 0.1, "formation_energy_eV_per_atom": -1.167, "structure_is_from": "the Materials Project"}], "energy_above_that_mixture_meV_per_atom": 12}, "structure": {"cell": {"a": 5.161}, "sites": [["Nb", "6f", 0.247, 0, 0.5], ["Rh", "1a", 0, 0, 0], ["Al", "1b", 0.5, 0.5, 0.5]], "relaxed_in": "r²SCAN", "before_relaxation": {"source": "a calculated one from the Alexandria database", "space_group": "Pm-3", "cell": {"a": 5.192}, "sites": [["Nb", "6f", 0.2481, 0, 0.5], ["Rh", "1a", 0, 0, 0], ["Al", "1b", 0.5, 0.5, 0.5]]}}, "notes_on_the_results": {"notes": ["No lower state came from starting with parallel or opposed spins."]}, "run_times": {"relaxation_and_ground_state": ["The learned potential PET-MAD, first guess at the structure, which DFT may not use (8 atoms): 14 s on 4 vCPUs (AMD EPYC).", "r²SCAN single point, 13 runs (8 atoms): from 5 s (256 k-points, light settings) to 17 s (250 k-points, spin-polarised, light settings) on 4 vCPUs (AMD EPYC), summing to 2.3 min.", "r²SCAN single point, 4 runs (16 atoms, spin-polarised, light settings): from 9 s (5×5×5 k-mesh) to 15 s (128 k-points) on 16 vCPUs (AMD EPYC), summing to 43 s.", "r²SCAN relaxation (8 atoms, 250 k-points, 4 steps): 9 s on 4 vCPUs (AMD EPYC).", "r²SCAN single point with band energies (8 atoms, 432 k-points, bands at 100 k-points): 15 s on 4 vCPUs (AMD EPYC).", "Together these used 23 vCPU-minutes."]}}